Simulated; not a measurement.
{"formula": "NaIO4", "space_group": "I4_1/a", "property": "electric field gradients and quadrupole couplings", "method": {"name": "r²SCAN", "program": "dft", "known_error": "In our tests on 74 crystals, 83 quadrupole couplings of various elements lay typically 10% from the measured ones, and within 25% four times in five, though small ones can be far off."}, "notes": ["The gradients are for atoms at rest. Vzz is the tensor's principal value of largest size. A coupling is the size of eQVzz/h, for the isotope's tabulated quadrupole moment Q (Stone, IAEA, INDC(NDS)-0833, 2021).", "Spin–orbit coupling is left out, which can move the gradients at and beside I. In our tests it moved some heavy elements' by next to nothing, and Bi's in Bi₂Se₃ by over half.", "The remaining notes are on the crystal's structure and ground state.", "The gap in r²SCAN is typically 20 to 30% too narrow, by our tests."], "values": {"sites": {"Na": {"Vzz_1e21_V_per_m2": -0.025, "asymmetry": 0.0, "isotope": "23Na", "quadrupole_coupling_size_MHz": 0.062, "highest_NQR_line_MHz": 0.031}, "I": {"Vzz_1e21_V_per_m2": 1.54, "asymmetry": 0.0, "Vzz_axis": "along c", "isotope": "127I", "quadrupole_coupling_size_MHz": 25.7, "highest_NQR_line_MHz": 7.71}, "O": {"Vzz_1e21_V_per_m2": 19.1, "asymmetry": 0.07, "isotope": "17O", "quadrupole_coupling_size_MHz": 11.8, "highest_NQR_line_MHz": 3.54}}}, "structure": {"origin_choice": 2, "cell": {"a": 5.32, "c": 11.828}, "sites": [["Na", "4a", 0, 0.25, 0.125], ["I", "4b", 0, 0.25, 0.625], ["O", "16f", 0.1519, 0.0138, 0.7066]], "relaxed_in": "r²SCAN", "starting_structure": "a measured one from the Crystallography Open Database"}, "measured": ["The measured highest quadrupole resonance of its I atoms is 13.285 MHz, for ¹²⁷I, at 18 K, by nuclear quadrupole resonance (Johnson, thesis, 1971)."], "ground_state": {"method": "r²SCAN", "program": "dft", "energy_above_hull_meV_per_atom": 111, "magnetic_order": "none"}, "notes_on_the_results": {"notes": ["By Löwdin's projections, I's p orbital along the axis of Vzz holds 0.87 electrons, and the two across it 0.84 each on average. These counts move charge from anions to cations, so they compare only between sites with like neighbours, and to about 0.03 electron. In our tests an imbalance of under 0.2 electron followed the gradient poorly."]}, "run_times": {"this_property": ["r²SCAN single point with electric field gradients (12 atoms, 245 k-points): 7 s on 4 vCPUs (AMD EPYC).", "r²SCAN single point (12 atoms, 245 k-points): 10 s on 4 vCPUs (AMD EPYC).", "Together these used 68 vCPU-seconds."]}}